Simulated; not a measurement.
{"material": "amorphous SiO₂/largely crystalline HfO₂ with an oxide layer of 50% Sm and 50% Te", "family": "dipole layers between amorphous silica and largely crystalline hafnia", "design": {"dopant": "Sm", "codopant": "Te", "share": 50}, "added_cations_1e14_per_cm2": {"Sm": 3.63, "Te": 3.63}, "method": "Learned potentials made this structure. NEP89 quenched the two films, and PET-MAD relaxed them, and then, with every mass set to 25 u, melted the middle of the stack at 5000 K, held it at 3200 K for 4.5 ps, cooled it to 1400 K in 9 ps and then to 100 K, and relaxed it. r²SCAN in our DFT code at 500 eV (PAW, Γ point, dipole correction) then relaxed it for up to 12 steps, towards 0.12 eV/Å. Atoms tagged 0 stayed where the potentials put them, and those tagged 2 moved as one body. The undoped stacks' and crystalline oxides' values were calculated beforehand in our DFT code, with the same PAW files. A threshold shift is the vacuum step of a blank, which is the same stack with a layer of HfO₂, less this stack's. The learned potential is poor for open 4f shells, so it melted Y in place of Sm, and only the DFT relaxation tells the two apart. There Sm is trivalent, with its 4f electrons held in the core, so their levels are left out of the gap.", "check_against_measurements": "This method missed its check: for six elements, differences between mean shifts were 0.32 V off, where 0.25 was allowed and predicting no change gives 0.44. That supports a large change's direction, and not its size. The other quantities are unchecked. No measured shift was compared for Sm. No measured shift was compared for Te.", "limits": "There is no silicon channel, gate metal or fixed charge, and the layer was put at the interface by hand. The potentials have no explicit long-range electrostatics. PET-MAD's energies favour large dipoles more than r²SCAN's do, so it probably exaggerates differences between layers. The slab's free faces can set its gap. The melt's height is fixed by an assumed volume for each oxide, which the added thickness mostly repeats.", "note": "This is one small glass. Its step scatters from glass to glass by 0.6 to 1.2 V, depending on the layer, so only the mean of many is a prediction. A state's shares are as our DFT code divides it among the atoms, and another division would give other shares.", "caution": "Some of these results are doubtful; see the notes after them.", "zero_of_the_shifts": "The blank only adds HfO₂ to HfO₂, which should shift nothing, yet its vacuum step lies 0.26 ± 0.05 V from that of the stack with no layer, for an unknown cause. So the zero of these shifts is unsure by about that much, and those from the blank were mostly more negative than the measured ones.", "threshold_shift_of_all_cells_V": {"mean": -0.492, "standard_error": 0.078, "cells": 128, "mean_from_the_stack_with_no_layer": -0.228}, "r2SCAN": {"vacuum_step_hafnia_less_silica_eV": -0.483, "slab_gap_eV": 3.653, "highest_filled_state_shares": {"O": 0.95, "Si": 0.0, "Hf": 0.04, "Te": 0.0, "Sm": 0.01}, "lowest_empty_state_shares": {"O": 0.48, "Si": 0.01, "Hf": 0.03, "Te": 0.42, "Sm": 0.07}, "threshold_shift_V": -1.374, "largest_force_left_eV_per_angstrom": 0.076, "dopants": {"Sm": {"effective_coordination_number": 6.05, "oxygen_bond_angstrom": 2.335, "share_of_its_oxygens_on_Si": 0.05, "share_of_its_oxygens_on_Hf": 0.73}, "Te": {"effective_coordination_number": 3.24, "oxygen_bond_angstrom": 1.913, "share_of_its_oxygens_on_Si": 0.08, "share_of_its_oxygens_on_Hf": 0.54}}, "Si_O_Si_bridges": 48, "oxygens_on_one_Si": 1, "O_O_bonds": 0}, "structure_from_the_learned_potentials": {"cell_angstrom": [10.5, 10.5, 30.0], "elements": "O O Si O Si O O O O O Si Si O O O O O O O Si O O Si O O O O O Si O O O O Si O Si O Si O O Si O O O Si O O O Si O Si Si Si Si Si O O O O O O O O O Si Si Si Si O Si O Si Hf O O O Hf Hf O O O O O O Hf Hf O O O O O O O O O O O O O O O Hf Hf O O Hf Hf O O Hf Hf O O O Hf O O Hf Hf Hf O Hf O O O O O Hf O O Hf Hf O Hf O O O O Hf Hf O O Hf Hf O Te O O O O O O Sm Sm O Te Sm O O Sm Te O O O O Te", "tags": "0001001101111000001110110011010100000101011001001011111111001111100000001122122121212221211112212222221121111222212211221121211222112111121211121111111111111111111111", "positions_angstrom": [[3.497, 2.172, 6.345], [4.709, 10.22, 8.672], [0.591, 2.062, 8.707], [7.417, 2.548, 9.524], [2.102, 1.363, 6.355], [1.678, 7.81, 5.247], [0.616, 2.091, 10.317], [3.687, 3.772, 12.197], [9.574, 1.588, 8.363], [8.621, 0.386, 10.513], [7.016, 4.084, 9.827], [9.662, 5.17, 11.319], [5.856, 4.269, 10.947], [1.025, 2.388, 5.689], [9.637, 4.157, 6.438], [4.038, 8.484, 5.899], [7.383, 0.137, 8.314], [5.687, 0.768, 6.505], [5.02, 7.884, 10.628], [4.527, 4.981, 11.536], [10.473, 5.933, 10.146], [10.448, 8.305, 8.98], [4.664, 1.009, 9.724], [8.303, 4.686, 10.603], [1.365, 6.654, 7.627], [8.922, 6.267, 8.058], [8.396, 7.598, 10.312], [2.358, 7.864, 9.903], [2.509, 8.99, 6.005], [9.126, 9.146, 12.392], [2.26, 10.498, 5.48], [3.338, 1.6, 10.507], [4.19, 7.248, 8.276], [8.236, 1.189, 9.182], [9.948, 6.637, 5.712], [6.011, 10.142, 7.646], [7.526, 5.428, 6.018], [3.822, 7.171, 9.808], [5.747, 3.474, 6.42], [5.084, 9.163, 12.842], [4.978, 2.168, 6.959], [9.355, 6.381, 12.404], [10.361, 3.909, 12.064], [4.911, 2.234, 8.602], [9.001, 5.64, 6.566], [7.025, 7.529, 12.516], [5.216, 6.1, 6.38], [1.629, 1.094, 7.903], [0.346, 2.344, 11.885], [0.963, 3.523, 8.067], [5.456, 7.731, 12.178], [9.54, 7.018, 9.319], [5.595, 0.25, 12.731], [3.281, 2.202, 12.019], [8.51, 7.715, 11.927], [3.687, 5.641, 10.324], [4.767, 8.5, 16.43], [1.774, 2.11, 12.613], [6.573, 4.87, 8.472], [2.074, 9.091, 7.558], [7.248, 0.444, 12.834], [5.6, 0.577, 10.995], [9.778, 1.318, 12.573], [4.273, 1.308, 12.963], [8.663, 0.202, 12.1], [6.244, 4.941, 6.865], [4.938, 7.596, 6.907], [1.471, 7.997, 8.553], [6.199, 8.6, 7.18], [1.042, 6.544, 6.028], [1.518, 5.007, 5.745], [0.704, 3.779, 6.464], [9.727, 9.039, 20.587], [4.56, 2.585, 20.83], [6.286, 6.512, 22.938], [9.786, 3.989, 22.748], [6.319, 3.702, 20.675], [8.036, 5.396, 23.23], [8.032, 9.276, 24.684], [6.398, 4.865, 18.99], [6.286, 3.987, 22.746], [1.055, 5.103, 21.075], [2.786, 6.511, 22.939], [7.998, 10.36, 21.126], [4.535, 5.397, 23.23], [1.034, 0.149, 23.216], [8.039, 6.837, 24.75], [8.006, 2.538, 21.069], [9.785, 1.268, 22.93], [2.748, 10.195, 18.9], [8.044, 7.908, 20.896], [9.042, 2.908, 18.893], [2.767, 5.062, 19.125], [4.533, 9.276, 24.688], [4.536, 6.836, 24.753], [0.885, 2.625, 20.548], [6.283, 9.24, 22.734], [4.534, 4.023, 24.699], [9.786, 6.514, 22.928], [4.533, 1.581, 24.745], [9.786, 9.243, 22.732], [6.286, 7.986, 24.32], [4.556, 6.314, 19.372], [4.494, 10.372, 20.953], [2.786, 9.237, 22.734], [9.685, 7.871, 16.704], [9.715, 3.904, 20.577], [2.877, 2.253, 19.047], [0.47, 9.48, 16.438], [1.034, 5.397, 23.229], [9.786, 7.984, 24.315], [1.036, 4.023, 24.701], [1.035, 1.58, 24.747], [1.027, 7.114, 17.261], [2.786, 7.986, 24.321], [2.784, 1.264, 22.928], [9.369, 8.071, 18.641], [4.569, 1.166, 19.333], [9.785, 2.73, 24.328], [6.285, 2.729, 24.326], [9.418, 6.263, 15.45], [1.159, 1.084, 19.274], [8.034, 4.022, 24.702], [2.867, 10.428, 15.493], [2.784, 3.987, 22.745], [8.607, 9.482, 15.922], [6.904, 4.861, 15.828], [4.534, 0.148, 23.214], [1.03, 6.836, 24.75], [6.285, 1.264, 22.932], [8.046, 1.165, 19.559], [2.744, 3.697, 20.601], [8.035, 1.581, 24.748], [2.796, 8.939, 20.61], [4.585, 5.095, 21.04], [8.12, 1.099, 17.217], [0.947, 7.855, 20.506], [1.034, 9.275, 24.687], [1.17, 6.324, 19.171], [8.035, 0.15, 23.215], [6.41, 10.258, 19.067], [9.092, 3.408, 15.752], [6.241, 8.916, 20.654], [2.785, 2.73, 24.324], [2.985, 7.617, 18.96], [5.647, 6.801, 15.984], [8.026, 5.104, 21.095], [6.317, 2.29, 19.041], [1.151, 10.357, 21.045], [4.467, 7.809, 20.976], [5.66, 0.384, 14.689], [4.82, 6.24, 12.588], [2.579, 8.813, 17.061], [7.952, 6.464, 19.298], [9.79, 0.121, 19.306], [8.487, 4.824, 14.714], [7.524, 3.341, 17.433], [0.544, 1.422, 17.38], [9.902, 5.351, 19.068], [6.586, 9.819, 16.829], [4.12, 1.267, 15.449], [7.27, 7.469, 16.794], [6.087, 7.594, 19.128], [4.642, 5.919, 17.265], [4.898, 0.924, 17.187], [9.831, 0.607, 16.144]]}, "structure_after_r2SCAN": {"cell_angstrom": [10.5, 10.5, 30.0], "elements": "O O Si O Si O O O O O Si Si O O O O O O O Si O O Si O O O O O Si O O O O Si O Si O Si O O Si O O O Si O O O Si O Si Si Si Si Si O O O O O O O O O Si Si Si Si O Si O Si Hf O O O Hf Hf O O O O O O Hf Hf O O O O O O O O O O O O O O O Hf Hf O O Hf Hf O O Hf Hf O O O Hf O O Hf Hf Hf O Hf O O O O O Hf O O Hf Hf O Hf O O O O Hf Hf O O Hf Hf O Te O O O O O O Sm Sm O Te Sm O O Sm Te O O O O Te", "tags": "0001001101111000001110110011010100000101011001001011111111001111100000001122122121212221211112212222221121111222212211221121211222112111121211121111111111111111111111", "positions_angstrom": [[3.497, 2.172, 6.345], [4.709, 10.22, 8.672], [0.591, 2.062, 8.707], [7.413, 2.545, 9.517], [2.102, 1.363, 6.355], [1.678, 7.81, 5.247], [0.62, 2.083, 10.311], [3.664, 3.766, 12.182], [9.574, 1.588, 8.363], [8.608, 0.379, 10.509], [7.01, 4.078, 9.829], [9.655, 5.167, 11.319], [5.839, 4.256, 10.933], [1.025, 2.388, 5.689], [9.637, 4.157, 6.438], [4.038, 8.484, 5.899], [7.383, 0.137, 8.314], [5.687, 0.768, 6.505], [5.039, 7.842, 10.596], [4.504, 4.967, 11.515], [10.464, 5.936, 10.147], [10.448, 8.305, 8.98], [4.667, 1.007, 9.732], [8.298, 4.675, 10.602], [1.365, 6.654, 7.627], [8.922, 6.267, 8.058], [8.384, 7.591, 10.313], [2.362, 7.863, 9.9], [2.509, 8.99, 6.005], [9.112, 9.142, 12.384], [2.26, 10.498, 5.48], [3.334, 1.6, 10.498], [4.19, 7.248, 8.276], [8.236, 1.189, 9.182], [9.948, 6.637, 5.712], [6.011, 10.142, 7.646], [7.526, 5.428, 6.018], [3.817, 7.154, 9.802], [5.747, 3.474, 6.42], [5.033, 9.139, 12.785], [4.978, 2.168, 6.959], [9.33, 6.366, 12.407], [10.378, 3.905, 12.039], [4.911, 2.234, 8.602], [9.001, 5.64, 6.566], [7.005, 7.526, 12.509], [5.216, 6.1, 6.38], [1.629, 1.094, 7.903], [0.344, 2.332, 11.879], [0.963, 3.523, 8.067], [5.441, 7.713, 12.156], [9.534, 7.022, 9.325], [5.57, 0.224, 12.759], [3.274, 2.19, 12.015], [8.494, 7.705, 11.933], [3.666, 5.62, 10.296], [4.703, 8.029, 16.172], [1.766, 2.088, 12.608], [6.573, 4.87, 8.472], [2.074, 9.091, 7.558], [7.23, 0.439, 12.836], [5.593, 0.568, 10.997], [9.752, 1.328, 12.555], [4.265, 1.309, 12.957], [8.643, 0.198, 12.098], [6.244, 4.941, 6.865], [4.938, 7.596, 6.907], [1.471, 7.997, 8.553], [6.199, 8.6, 7.18], [1.042, 6.544, 6.028], [1.518, 5.007, 5.745], [0.704, 3.779, 6.464], [9.609, 8.575, 20.522], [4.446, 2.092, 20.803], [6.169, 6.009, 22.877], [9.669, 3.486, 22.687], [6.199, 3.231, 20.623], [7.919, 4.893, 23.169], [7.914, 8.772, 24.623], [6.172, 4.412, 18.928], [6.169, 3.484, 22.685], [0.966, 4.629, 21.001], [2.668, 6.008, 22.878], [7.877, 9.873, 21.066], [4.418, 4.894, 23.169], [0.917, -0.354, 23.155], [7.922, 6.334, 24.689], [7.896, 2.057, 21.026], [9.668, 0.765, 22.869], [2.656, 9.728, 18.852], [7.925, 7.43, 20.797], [8.902, 2.483, 18.839], [2.688, 4.574, 19.044], [4.416, 8.773, 24.627], [4.418, 6.333, 24.692], [0.763, 2.153, 20.479], [6.166, 8.736, 22.673], [4.416, 3.52, 24.638], [9.668, 6.011, 22.867], [4.416, 1.078, 24.684], [9.669, 8.739, 22.671], [6.169, 7.483, 24.259], [4.458, 5.825, 19.296], [4.377, 9.87, 20.902], [2.668, 8.734, 22.673], [9.618, 7.433, 16.602], [9.608, 3.443, 20.515], [2.771, 1.788, 19.003], [0.392, 9.029, 16.303], [0.917, 4.894, 23.168], [9.669, 7.481, 24.254], [0.919, 3.52, 24.64], [0.918, 1.077, 24.686], [0.926, 6.656, 17.194], [2.668, 7.482, 24.26], [2.667, 0.76, 22.867], [9.248, 7.701, 18.511], [4.457, 0.698, 19.314], [9.668, 2.227, 24.267], [6.168, 2.226, 24.265], [9.382, 5.798, 15.374], [1.061, 0.605, 19.231], [7.917, 3.519, 24.641], [2.806, 10.128, 15.367], [2.666, 3.484, 22.684], [8.535, 9.034, 15.817], [6.854, 4.39, 15.575], [4.416, -0.356, 23.153], [0.913, 6.332, 24.689], [6.168, 0.761, 22.871], [7.934, 0.71, 19.525], [2.636, 3.225, 20.544], [7.918, 1.077, 24.687], [2.69, 8.444, 20.554], [4.458, 4.608, 20.981], [8.074, 0.63, 17.148], [0.82, 7.384, 20.409], [0.917, 8.772, 24.626], [1.099, 5.845, 19.095], [7.918, -0.353, 23.154], [6.292, 9.833, 19.045], [9.091, 2.981, 15.654], [6.118, 8.441, 20.595], [2.668, 2.226, 24.263], [2.885, 7.135, 18.897], [5.557, 6.314, 15.82], [7.9, 4.617, 21.008], [6.199, 1.83, 19.008], [1.053, 9.87, 20.979], [4.365, 7.298, 20.917], [5.586, 0.249, 14.641], [4.794, 6.227, 12.557], [2.524, 8.359, 16.942], [7.833, 5.995, 19.138], [9.684, -0.311, 19.288], [8.501, 4.364, 14.594], [7.381, 2.865, 17.299], [0.44, 0.914, 17.329], [9.841, 4.881, 18.99], [6.504, 9.321, 16.808], [4.004, 0.993, 15.465], [7.171, 6.933, 16.675], [5.918, 7.209, 18.991], [4.55, 5.497, 17.129], [4.767, 0.494, 17.149], [9.757, 0.158, 16.048]]}, "notes_on_the_results": {"known_limit": "Where our DFT code holds a lanthanide's 4f shell in the core, it uses pslibrary's PAW files with an added f projector. That projector was set by agreement with VASP, so a repeat in VASP isn't wholly independent. "}, "run_times": ["melt and quench of 2 cells with the learned potential PET-MAD, 64 runs (166 atoms): 2,149 to 7,914 s each on 4 vCPUs (AMD EPYC, Intel Xeon).", "r²SCAN relaxation in our DFT code, 128 runs (166 atoms): 129 to 959 s each on 16 vCPUs (AMD EPYC, Intel Xeon).", "HSE06 single point in our DFT code, 4 runs (166 atoms): 522 to 1,186 s each on 16 vCPUs (AMD EPYC, Intel Xeon)."]}